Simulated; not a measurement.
{"formula": "BaCu2As2", "space_group": "I4/mmm", "property": "relaxed structure and formation energy", "method": {"name": "r²SCAN", "program": "dft", "known_error": "On compounds other than oxides and halides in our tests, it missed measured formation enthalpies by 0.06 eV per atom and volumes by 1.6% on average. Its competing phases and elements may have used any of our builds. Put on one zero, their energies agreed within 0.13 meV per atom in nine of ten, but about one magnetic run in fifty ended in another state."}, "notes": ["A learned potential took the relaxation's first steps, and DFT finished it. No distortion of lower symmetry was looked for, except any that an order of spins or orbitals brings, so the crystal may be unstable against one.", "The hull is built from a list of measured and predicted phases of these elements, in the same method. Most of those were relaxed by a learned potential and then loosely by DFT, which in a few left the potential's cell as it was.", "In our tests the cohesive energies of 22 transition metals missed by 0.4 eV per atom on average, and a compound carries its elements' errors in proportion.", "The states at the Fermi level are averaged over about 0.1 eV.", "The formation energy is relative to bcc Ba, fcc Cu and black As (not its usual form)."], "caution": "Some of these results are doubtful; see the notes after them.", "structure": {"cell": {"a": 4.187, "c": 11.873}, "sites": [["Ba", "2a", 0, 0, 0], ["Cu", "4d", 0, 0.5, 0.25], ["As", "4e", 0, 0, 0.3571]], "relaxed_in": "r²SCAN", "before_relaxation": {"source": "a calculated one from the Materials Project", "space_group": "I4/mmm", "cell": {"a": 4.233, "c": 11.667}, "sites": [["Ba", "2a", 0, 0, 0], ["Cu", "4d", 0, 0.5, 0.25], ["As", "4e", 0, 0, 0.3569]]}}, "values": {"formation_energy_eV_per_atom": -0.615, "energy_above_hull_meV_per_atom": 8, "cohesive_energy_eV_per_atom": 3.73, "band_gap_eV": 0.0, "states_at_fermi_level_per_eV_per_atom": 0.48, "unenhanced_sommerfeld_coefficient_mJ_per_K2_per_mol_of_atoms": 1.13, "density_g_per_cm3": 6.61, "volume_Å3_per_atom": 20.81, "magnetic_order": "none", "dimensions_of_bonding": 3, "is_polar": false, "nearest_neighbours_Å": {"Cu–As": 2.45, "Ba–As": 3.41}, "neighbours": {"Ba": "8 As at 3.41 Å [BaAs₈ cube; 2 more As at 4.24 Å]", "Cu": "4 As at 2.45 Å and 4 Cu at 2.96 Å [CuAs₄ tetrahedron, angles 106 to 117°]", "As": "4 Cu at 2.45 Å and 4 Ba at 3.41 Å"}, "shortest_distances_of_other_pairs_Å": {"Ba–Cu": 3.63}, "lowest_mixture_of_other_formulas": [{"formula": "Ba2Cu3As4", "space_group": "Ibam", "share_of_atoms": 0.9, "formation_energy_eV_per_atom": -0.692, "structure_is_by_analogy": true}, {"formula": "Cu", "share_of_atoms": 0.1}], "energy_above_that_mixture_meV_per_atom": 8}, "notes_on_the_results": {"notes": ["Through its 8 As, Ba shares faces with 4 Ba, edges with 4 Ba and 8 Cu, and corners with 16 Cu. Through its 4 As, Cu shares edges with 4 Ba and 4 Cu, and corners with 8 Ba and 4 Cu (Cu–As–Cu 117°).", "Learned potentials relaxed some other structures of this formula and put them higher, and DFT didn't calculate them, so one may still be lower. The nearest is in space group P4/nmm, and is estimated to lie about 10 meV per atom higher.", "The relaxed crystal is itself among the listed phases, one from the Materials Project, and the Materials Project or the COD lists a sample in its space group.", "No lower state came from starting with parallel or opposed spins."]}, "run_times": {"relaxation_and_ground_state": ["r²SCAN single point, 11 runs: from 6 s (5 atoms, 288 k-points, spin-polarised, light settings) to 31 s (10 atoms, 144 k-points, spin-polarised, light settings) on 4 vCPUs, summing to 2.8 min.", "r²SCAN relaxation, 2 runs (5 atoms, 6 steps): 19 s (400 k-points) and 41 s (800 k-points) on 4 vCPUs (Intel Xeon).", "r²SCAN single point with band energies (5 atoms, 512 k-points, bands at 184 k-points): 18 s on 4 vCPUs (Intel Xeon 6975P-C).", "Together these used 16 vCPU-minutes."]}}